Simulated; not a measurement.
{"formula": "LaYCo4P4", "space_group": "P4/mmm", "property": "magnetic moments under pressure", "method": {"name": "r²SCAN, from cells of slightly less and more volume with the shape and atoms relaxed, at 0 K", "program": "dft", "known_error": "In our tests of r²SCAN on three strongly magnetic metals, the net moment's fall with pressure was within 12% of the measured one in two of them, but three times too small in YFe₂, and in 29 crystals whose d ln m/d ln V was 1 or more, another meta-GGA found no magnetic order in half, and typically differed by a factor of two in the rest."}, "notes": ["The remaining notes are on the crystal's structure and ground state.", "r²SCAN can give a metal moments that are too large, or that the real one lacks, and can choose the wrong order."], "caution": "The crystal's structure or ground state is in some doubt; see the notes after the results.", "structure": {"cell": {"a": 3.838, "c": 10.072}, "sites": [["La", "1a", 0, 0, 0], ["Y", "1d", 0.5, 0.5, 0.5], ["Co", "4i", 0, 0.5, 0.2694], ["P", "2g", 0, 0, 0.3788], ["P", "2h", 0.5, 0.5, 0.159]], "relaxed_in": "r²SCAN", "starting_structure": "a guess, made by putting other elements into another crystal's structure, and relaxing or resizing it with learned potentials"}, "values": {"log_moment_slope_with_log_volume": 0.55, "hydrostatic_bulk_modulus_GPa": 129}, "ground_state": {"method": "r²SCAN", "program": "dft", "energy_above_hull_meV_per_atom": 0, "magnetic_order": "ferromagnetic", "kind_of_order_is_decided_in_this_method": false}, "notes_on_the_results": {"notes": ["With 2% less and more volume (steps of 0.02 in ln V), and the shape and atoms relaxed, in the same magnetic order, the pressure changes by +2.71 and −2.45 GPa, which is a bulk modulus of 129 GPa. Each 1% of volume changes a by 0.22% and c by 0.56%.", "The integral of the spin density's size, which is 0.40 μB per atom, changes by −1.01% when squeezed and by +1.20% when stretched, so d ln m/d ln V is 0.55. The net moment changes by −0.026 and +0.034 μB per formula unit.", "The remaining notes are on the crystal's structure and ground state.", "The magnetic order is undecided, since the lowest states are too close to rank with confidence."]}, "run_times": {"this_property": ["r²SCAN relaxation in a fixed cell, 5 runs (10 atoms, 588 k-points, spin-polarised): from 12 s (1 step) to 23 s (4 steps) on 16 vCPUs (AMD EPYC), summing to 94 s."]}}